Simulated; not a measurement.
{"material": "Si₀.₄₆₈₇₅Ge₀.₅₃₁₂₅/Si₀.₂₅Ge₀.₇₅ on Si₀.₂₅Ge₀.₇₅(001)", "family": "junctions of silicon, germanium and tin", "design": {"substrate": "Si0.25Ge0.75", "face": "001", "first": "Si0.46875Ge0.53125", "second": "Si0.25Ge0.75"}, "junction": "Si₀.₄₆₈₇₅Ge₀.₅₃₁₂₅/Si₀.₂₅Ge₀.₇₅ on Si₀.₂₅Ge₀.₇₅(001)", "substrate": "Si0.25Ge0.75", "face": "001", "method": "VASP. Each layer is strained to the substrate's lattice and relaxed in r²SCAN+rVV10. Its band edges are HSE06's, plus the shift that spin–orbit coupling gives the valence edge in r²SCAN. A superlattice of the two, relaxed in r²SCAN, lines them up. An alloy's conduction edge is the centre of its lowest unfolded valley. Its valence edge comes from the centre of its cell's three top levels, split again by the standard three-band formula, with its parents' calculated splitting under this strain and the cell's own strength of spin–orbit coupling.", "check_against_measurements": {"summary": "Against 19 measured junctions on (001), the barrier for holes missed by 0.10 eV on average, which passed narrowly. Most were measured by only one laboratory each, 17 have pure silicon as one side, and only three differ in tin, by up to 10%. The four barriers for electrons all join silicon to alloys with at most 35% germanium, so those in germanium-rich or tin alloys are unchecked, as are junctions of germanium with its tin alloys, the (110) face and the gaps.", "properties": {"barrier for holes": {"bar": "met", "least_change_taken_as_resolved": "0.2 eV"}, "barrier for electrons": {"bar": "missed, with only four measured junctions against the six needed, though those were 0.05 eV off on average", "least_change_taken_as_resolved": "0.2 eV"}}}, "limits": "The atoms are at rest and the interfaces abrupt. Each layer is taken as coherent and uniform, whether or not it could be grown so. This method's gaps are mostly too small, by up to about 0.3 eV in cubic III–V compounds, 0.5 in cubic II–VI ones and 0.9 in ZnO, so it can close a narrow gap that is really open. Against the centre of the top levels in cells of 256 atoms, in r²SCAN without spin–orbit coupling, an alloy's valence edge was mostly within 0.04 eV, but up to 0.12 too low in alloys of very unlike anions, whose highest, partly localised level lay up to 0.18 above it. The small cell also mixes the valleys, so the conduction edge can lie 0.3 eV above the cell's lowest level, and is then uncertain by about 0.1.", "definition": "A barrier is the step in energy that a carrier meets in passing from the first layer into the second, as the mean of the superlattice's two interfaces. For electrons it is the second layer's conduction edge less the first's, and for holes the first layer's valence edge less the second's.", "barriers_eV": {"HSE06": {"electrons": 0.228, "holes": -0.096}, "HSE06 with spin–orbit coupling": {"electrons": 0.228, "holes": -0.14}}, "alignment_as_calculated": "of type II, with electrons in the first layer and holes in the second, whose edges lie 0.70 eV apart, though its smaller barrier is near enough to zero for the method's error to change the type", "first_layer": {"material": "Si0.46875Ge0.53125", "cell": "one special quasirandom structure of 32 atoms", "unstrained_a_by_Vegards_law_A": 5.548, "mean_strain_in_plane_percent": 0.87, "strain_along_growth_axis_percent": -0.9, "mean_tensile_stress_in_plane_GPa": 1.6, "mean_bond_lengths_A": {"Ge–Ge": 2.448, "Si–Ge": 2.405, "Si–Si": 2.369}, "band_gap_eV": {"HSE06": 0.871, "HSE06 with spin–orbit coupling": 0.836}, "HSE06_valleys_above_conduction_edge_eV": {"Δ": [0.2, 0.2, 0.0], "X": [0.32, 0.3, 0.14], "L": [0.43, 0.44, 0.44, 0.45], "Γ": [1.35]}, "splitting_of_top_two_valence_bands_from_its_parents_under_this_strain_eV": 0.087, "small_cells_own_highest_level_above_the_valence_edge_eV": -0.002, "structure_before_relaxing": {"cell_A": [[7.914, 0.0, 0.0], [0.0, 7.914, 0.0], [0.0, 0.0, 11.007]], "symbols": ["Ge", "Ge", "Ge", "Ge", "Si", "Si", "Si", "Ge", "Ge", "Si", "Ge", "Ge", "Si", "Ge", "Ge", "Ge", "Ge", "Si", "Si", "Si", "Si", "Ge", "Si", "Si", "Ge", "Ge", "Ge", "Si", "Si", "Si", "Ge", "Si"], "positions_A": [[0.0, 0.0, 0.688], [1.978, 0.0, 2.064], [1.978, 1.978, 3.44], [0.0, 1.978, 4.815], [0.0, 0.0, 6.191], [1.978, 0.0, 7.567], [1.978, 1.978, 8.943], [0.0, 1.978, 10.319], [0.0, 3.957, 0.688], [1.978, 3.957, 2.064], [1.978, 5.935, 3.44], [0.0, 5.935, 4.815], [0.0, 3.957, 6.191], [1.978, 3.957, 7.567], [1.978, 5.935, 8.943], [0.0, 5.935, 10.319], [3.957, 0.0, 0.688], [5.935, 0.0, 2.064], [5.935, 1.978, 3.44], [3.957, 1.978, 4.815], [3.957, 0.0, 6.191], [5.935, 0.0, 7.567], [5.935, 1.978, 8.943], [3.957, 1.978, 10.319], [3.957, 3.957, 0.688], [5.935, 3.957, 2.064], [5.935, 5.935, 3.44], [3.957, 5.935, 4.815], [3.957, 3.957, 6.191], [5.935, 3.957, 7.567], [5.935, 5.935, 8.943], [3.957, 5.935, 10.319]]}, "structure_after_relaxing": {"cell_A": [[7.914, 0.0, 0.0], [0.0, 7.914, 0.0], [0.0, 0.0, 10.996]], "symbols": ["Ge", "Ge", "Ge", "Ge", "Si", "Si", "Si", "Ge", "Ge", "Si", "Ge", "Ge", "Si", "Ge", "Ge", "Ge", "Ge", "Si", "Si", "Si", "Si", "Ge", "Si", "Si", "Ge", "Ge", "Ge", "Si", "Si", "Si", "Ge", "Si"], "positions_A": [[-0.034, 0.014, 0.711], [1.995, 0.004, 2.068], [2.009, 2.009, 3.458], [-0.027, 1.978, 4.831], [0.024, 0.012, 6.218], [1.994, 0.031, 7.533], [2.009, 1.951, 8.911], [0.0, 1.979, 10.253], [0.026, 3.944, 0.711], [1.995, 3.952, 2.067], [2.009, 5.904, 3.46], [-0.001, 5.935, 4.868], [-0.032, 3.944, 6.218], [1.994, 3.926, 7.532], [2.01, 5.966, 8.912], [-0.004, 5.936, 10.306], [3.992, 0.012, 0.652], [5.918, 0.03, 2.088], [5.904, 1.95, 3.458], [3.982, 1.978, 4.83], [3.933, 0.011, 6.164], [5.921, 0.026, 7.539], [5.905, 2.006, 8.912], [3.957, 1.979, 10.255], [3.929, 3.946, 0.652], [5.918, 3.927, 2.089], [5.905, 5.966, 3.459], [3.958, 5.935, 4.862], [3.99, 3.945, 6.164], [5.921, 3.93, 7.539], [5.904, 5.905, 8.913], [3.961, 5.936, 10.303]]}}, "second_layer": {"material": "Si0.25Ge0.75", "cell": "one special quasirandom structure of 32 atoms", "unstrained_a_by_Vegards_law_A": 5.596, "mean_strain_in_plane_percent": 0.0, "strain_along_growth_axis_percent": -0.19, "mean_tensile_stress_in_plane_GPa": 0.2, "mean_bond_lengths_A": {"Ge–Ge": 2.441, "Si–Ge": 2.403, "Si–Si": 2.367}, "band_gap_eV": {"HSE06": 1.003, "HSE06 with spin–orbit coupling": 0.925}, "HSE06_valleys_above_conduction_edge_eV": {"Δ": [0.05, 0.04, 0.0], "X": [0.18, 0.15, 0.09], "L": [0.11, 0.12, 0.1, 0.13], "Γ": [0.69]}, "splitting_of_top_two_valence_bands_from_its_parents_under_this_strain_eV": 0.0, "small_cells_own_highest_level_above_the_valence_edge_eV": 0.003, "structure_before_relaxing": {"cell_A": [[7.914, 0.0, 0.0], [0.0, 7.914, 0.0], [0.0, 0.0, 11.192]], "symbols": ["Ge", "Ge", "Ge", "Ge", "Si", "Ge", "Ge", "Ge", "Ge", "Ge", "Ge", "Ge", "Si", "Si", "Ge", "Ge", "Ge", "Ge", "Ge", "Si", "Ge", "Ge", "Ge", "Ge", "Ge", "Ge", "Si", "Ge", "Si", "Ge", "Si", "Si"], "positions_A": [[0.0, 0.0, 0.7], [1.978, 0.0, 2.098], [1.978, 1.978, 3.498], [0.0, 1.978, 4.896], [0.0, 0.0, 6.296], [1.978, 0.0, 7.694], [1.978, 1.978, 9.094], [0.0, 1.978, 10.492], [0.0, 3.957, 0.7], [1.978, 3.957, 2.098], [1.978, 5.935, 3.498], [0.0, 5.935, 4.896], [0.0, 3.957, 6.296], [1.978, 3.957, 7.694], [1.978, 5.935, 9.094], [0.0, 5.935, 10.492], [3.957, 0.0, 0.7], [5.935, 0.0, 2.098], [5.935, 1.978, 3.498], [3.957, 1.978, 4.896], [3.957, 0.0, 6.296], [5.935, 0.0, 7.694], [5.935, 1.978, 9.094], [3.957, 1.978, 10.492], [3.957, 3.957, 0.7], [5.935, 3.957, 2.098], [5.935, 5.935, 3.498], [3.957, 5.935, 4.896], [3.957, 3.957, 6.296], [5.935, 3.957, 7.694], [5.935, 5.935, 9.094], [3.957, 5.935, 10.492]]}, "structure_after_relaxing": {"cell_A": [[7.914, 0.0, 0.0], [0.0, 7.914, 0.0], [0.0, 0.0, 11.171]], "symbols": ["Ge", "Ge", "Ge", "Ge", "Si", "Ge", "Ge", "Ge", "Ge", "Ge", "Ge", "Ge", "Si", "Si", "Ge", "Ge", "Ge", "Ge", "Ge", "Si", "Ge", "Ge", "Ge", "Ge", "Ge", "Ge", "Si", "Ge", "Si", "Ge", "Si", "Si"], "positions_A": [[-0.004, -0.005, 0.7], [1.989, -0.004, 2.1], [2.006, 1.983, 3.525], [-0.0, 1.983, 4.945], [-0.008, -0.012, 6.29], [1.959, -0.006, 7.651], [1.974, 2.008, 9.035], [-0.0, 1.987, 10.468], [-0.008, 3.963, 0.706], [1.984, 3.962, 2.094], [1.974, 5.932, 3.51], [-0.024, 5.93, 4.917], [0.017, 3.968, 6.311], [1.984, 3.962, 7.631], [2.005, 5.904, 9.051], [-0.023, 5.928, 10.438], [3.963, -0.035, 0.668], [5.927, -0.027, 2.13], [5.909, 1.987, 3.533], [3.957, 2.009, 4.921], [3.965, 0.02, 6.262], [5.955, -0.028, 7.68], [5.94, 1.983, 9.057], [3.958, 1.982, 10.46], [3.967, 3.992, 0.674], [5.931, 3.985, 2.125], [5.938, 5.928, 3.517], [3.979, 5.905, 4.894], [3.938, 3.94, 6.284], [5.928, 3.983, 7.657], [5.91, 5.93, 9.072], [3.979, 5.932, 10.431]]}}, "superlattice_before_relaxing": {"cell_A": [[7.914, 0.0, 0.0], [0.0, 7.914, 0.0], [0.0, 0.0, 33.251]], "symbols": ["Ge", "Ge", "Ge", "Ge", "Si", "Si", "Si", "Ge", "Ge", "Si", "Ge", "Ge", "Si", "Ge", "Ge", "Ge", "Ge", "Si", "Si", "Si", "Si", "Ge", "Si", "Si", "Ge", "Ge", "Ge", "Si", "Si", "Si", "Ge", "Si", "Ge", "Ge", "Ge", "Ge", "Ge", "Si", "Ge", "Ge", "Ge", "Si", "Si", "Si", "Ge", "Ge", "Ge", "Si", "Ge", "Ge", "Ge", "Ge", "Si", "Ge", "Ge", "Ge", "Ge", "Ge", "Ge", "Ge", "Si", "Si", "Ge", "Ge", "Ge", "Ge", "Ge", "Si", "Ge", "Ge", "Ge", "Ge", "Ge", "Ge", "Si", "Ge", "Si", "Ge", "Si", "Si", "Ge", "Ge", "Ge", "Ge", "Ge", "Ge", "Ge", "Ge", "Ge", "Ge", "Ge", "Si", "Ge", "Ge", "Si", "Ge"], "positions_A": [[7.879, 0.014, 0.711], [1.995, 0.004, 2.068], [2.009, 2.009, 3.458], [7.886, 1.978, 4.831], [0.024, 0.012, 6.218], [1.994, 0.031, 7.533], [2.009, 1.951, 8.911], [0.0, 1.979, 10.253], [0.026, 3.944, 0.711], [1.995, 3.952, 2.067], [2.009, 5.904, 3.46], [7.913, 5.935, 4.868], [7.882, 3.944, 6.218], [1.994, 3.926, 7.532], [2.01, 5.966, 8.912], [7.91, 5.936, 10.306], [3.992, 0.012, 0.652], [5.918, 0.03, 2.088], [5.904, 1.95, 3.458], [3.982, 1.978, 4.83], [3.933, 0.011, 6.164], [5.921, 0.026, 7.539], [5.905, 2.006, 8.912], [3.957, 1.979, 10.255], [3.929, 3.946, 0.652], [5.918, 3.927, 2.089], [5.905, 5.966, 3.459], [3.958, 5.935, 4.862], [3.99, 3.945, 6.164], [5.921, 3.93, 7.539], [5.904, 5.905, 8.913], [3.961, 5.936, 10.303], [7.879, 0.014, 11.707], [1.995, 0.004, 13.063], [2.009, 2.009, 14.454], [7.886, 1.978, 15.827], [0.026, 3.944, 11.707], [1.995, 3.952, 13.063], [2.009, 5.904, 14.456], [7.913, 5.935, 15.864], [3.992, 0.012, 11.648], [5.918, 0.03, 13.084], [5.904, 1.95, 14.453], [3.982, 1.978, 15.826], [3.929, 3.946, 11.648], [5.918, 3.927, 13.085], [5.905, 5.966, 14.455], [3.958, 5.935, 15.858], [7.91, 7.909, 17.194], [1.989, 7.91, 18.594], [2.006, 1.983, 20.019], [7.913, 1.983, 21.439], [7.906, 7.902, 22.784], [1.959, 7.908, 24.145], [1.974, 2.008, 25.529], [7.914, 1.987, 26.962], [7.906, 3.963, 17.2], [1.984, 3.962, 18.588], [1.974, 5.932, 20.004], [7.89, 5.93, 21.411], [0.017, 3.968, 22.805], [1.984, 3.962, 24.125], [2.005, 5.904, 25.545], [7.891, 5.928, 26.932], [3.963, 7.879, 17.162], [5.927, 7.887, 18.624], [5.909, 1.987, 20.027], [3.957, 2.009, 21.415], [3.965, 0.02, 22.756], [5.955, 7.886, 24.174], [5.94, 1.983, 25.551], [3.958, 1.982, 26.954], [3.967, 3.992, 17.168], [5.931, 3.985, 18.619], [5.938, 5.928, 20.011], [3.979, 5.905, 21.388], [3.938, 3.94, 22.778], [5.928, 3.983, 24.151], [5.91, 5.93, 25.566], [3.979, 5.932, 26.925], [7.91, 7.909, 28.365], [1.989, 7.91, 29.765], [2.006, 1.983, 31.191], [7.913, 1.983, 32.61], [7.906, 3.963, 28.371], [1.984, 3.962, 29.759], [1.974, 5.932, 31.176], [7.89, 5.93, 32.582], [3.963, 7.879, 28.333], [5.927, 7.887, 29.796], [5.909, 1.987, 31.198], [3.957, 2.009, 32.586], [3.967, 3.992, 28.339], [5.931, 3.985, 29.791], [5.938, 5.928, 31.182], [3.979, 5.905, 32.56]]}, "superlattice_after_relaxing": {"cell_A": [[7.914, 0.0, 0.0], [0.0, 7.914, 0.0], [0.0, 0.0, 33.251]], "symbols": ["Ge", "Ge", "Ge", "Ge", "Si", "Si", "Si", "Ge", "Ge", "Si", "Ge", "Ge", "Si", "Ge", "Ge", "Ge", "Ge", "Si", "Si", "Si", "Si", "Ge", "Si", "Si", "Ge", "Ge", "Ge", "Si", "Si", "Si", "Ge", "Si", "Ge", "Ge", "Ge", "Ge", "Ge", "Si", "Ge", "Ge", "Ge", "Si", "Si", "Si", "Ge", "Ge", "Ge", "Si", "Ge", "Ge", "Ge", "Ge", "Si", "Ge", "Ge", "Ge", "Ge", "Ge", "Ge", "Ge", "Si", "Si", "Ge", "Ge", "Ge", "Ge", "Ge", "Si", "Ge", "Ge", "Ge", "Ge", "Ge", "Ge", "Si", "Ge", "Si", "Ge", "Si", "Si", "Ge", "Ge", "Ge", "Ge", "Ge", "Ge", "Ge", "Ge", "Ge", "Ge", "Ge", "Si", "Ge", "Ge", "Si", "Ge"], "positions_A": [[7.88, 0.003, 0.733], [1.991, -0.004, 2.092], [2.004, 2.01, 3.47], [7.89, 1.977, 4.852], [0.026, 0.01, 6.229], [1.994, 0.03, 7.537], [2.008, 1.95, 8.906], [0.001, 1.979, 10.245], [0.016, 3.955, 0.73], [1.99, 3.959, 2.081], [2.01, 5.901, 3.483], [7.914, 5.934, 4.884], [7.883, 3.944, 6.228], [1.994, 3.927, 7.536], [2.009, 5.966, 8.911], [7.91, 5.935, 10.303], [3.992, 0.027, 0.695], [5.923, 0.031, 2.115], [5.91, 1.948, 3.484], [3.979, 1.977, 4.84], [3.931, 0.011, 6.173], [5.92, 0.026, 7.542], [5.906, 2.007, 8.907], [3.956, 1.979, 10.242], [3.941, 3.93, 0.693], [5.923, 3.926, 2.124], [5.905, 5.968, 3.483], [3.958, 5.934, 4.879], [3.99, 3.944, 6.172], [5.921, 3.929, 7.541], [5.904, 5.903, 8.912], [3.959, 5.935, 10.295], [7.878, 0.017, 11.697], [1.998, 0.009, 13.043], [2.015, 2.002, 14.45], [7.877, 1.973, 15.796], [0.03, 3.941, 11.699], [1.997, 3.947, 13.057], [2.012, 5.912, 14.43], [7.912, 5.939, 15.818], [3.993, 0.014, 11.631], [5.914, 0.032, 13.068], [5.899, 1.953, 14.433], [3.992, 1.976, 15.815], [3.925, 3.944, 11.634], [5.915, 3.925, 13.062], [5.902, 5.963, 14.427], [3.959, 5.936, 15.822], [7.907, 7.922, 17.234], [1.993, 7.93, 18.617], [2.005, 1.987, 20.05], [7.912, 1.984, 21.457], [7.906, 7.898, 22.787], [1.957, 7.907, 24.148], [1.973, 2.011, 25.524], [7.915, 1.991, 26.958], [7.897, 3.948, 17.215], [1.986, 3.942, 18.593], [1.977, 5.928, 19.996], [7.893, 5.929, 21.41], [0.017, 3.972, 22.81], [1.983, 3.964, 24.125], [2.005, 5.903, 25.542], [7.891, 5.924, 26.925], [3.965, 7.913, 17.184], [5.922, 7.892, 18.652], [5.909, 1.989, 20.05], [3.959, 2.011, 21.434], [3.963, 0.018, 22.763], [5.956, 7.884, 24.176], [5.941, 1.985, 25.548], [3.956, 1.984, 26.945], [3.976, 3.957, 17.178], [5.93, 3.981, 18.639], [5.934, 5.927, 20.023], [3.975, 5.903, 21.394], [3.938, 3.943, 22.786], [5.928, 3.987, 24.152], [5.911, 5.929, 25.564], [3.979, 5.93, 26.914], [7.91, 7.907, 28.347], [1.989, 7.904, 29.741], [2.013, 1.971, 31.162], [7.916, 1.977, 32.556], [7.909, 3.966, 28.37], [1.991, 3.969, 29.758], [1.977, 5.944, 31.175], [7.878, 5.938, 32.558], [3.963, 7.876, 28.315], [5.928, 7.886, 29.77], [5.904, 1.982, 31.17], [3.957, 1.977, 32.558], [3.965, 3.996, 28.327], [5.926, 3.986, 29.776], [5.936, 5.934, 31.158], [3.992, 5.937, 32.547]]}, "run_times": ["r²SCAN+rVV10 relaxation of a strained layer in VASP, 2 runs (32 atoms): 1,174 to 1,491 s each on 16 vCPUs (AMD EPYC).", "r²SCAN and HSE06 levels of a strained layer in VASP, 2 runs (32 atoms): 2,152 to 3,359 s each on 16 vCPUs (AMD EPYC).", "r²SCAN levels of a strained layer, without and with spin–orbit coupling, in VASP, 2 runs (32 atoms): 581 to 682 s each on 16 vCPUs (Intel Xeon).", "r²SCAN relaxation of the superlattice in VASP (96 atoms): 4,526 s on 60 vCPUs (AMD EPYC)."]}